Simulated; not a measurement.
{"formula": "MgCoF5", "space_group": "Immm", "property": "relaxed structure and formation energy", "method": {"name": "r²SCAN+U (U = 2.3 eV on Co)", "program": "our DFT code", "known_error": "On oxides and halides with a U in our tests, it missed measured formation enthalpies by 0.03 eV per atom and volumes by 1% on average. Its competing phases and elements may have used any of our builds. Put on one zero, their energies agreed within 0.13 meV per atom in nine of ten, but about one magnetic run in fifty ended in another state."}, "notes": ["A learned potential took the relaxation's first steps, and DFT finished it. No distortion of lower symmetry was looked for, except any that an order of spins or orbitals brings, so the crystal may be unstable against one.", "The hull is built from a list of measured and predicted phases of these elements, in the same method. Most of those were relaxed by a learned potential and then loosely by DFT, which in a few left the potential's cell as it was.", "The energies of the metals with a U, and of O₂, F₂ and Cl₂, each have a shift that is fitted to measured formation enthalpies.", "In our tests on fluorides of Cr and Co, the method favoured the metal's higher valence by about 0.2 eV per metal atom, which bears on the energy above the hull.", "A label such as F1 counts that element's sites, in the structure's order.", "The formation energy is relative to hcp Mg, Co's fitted energy and F₂'s fitted energy.", "Its gap is called direct or indirect in the zone of the magnetic cell, which is twice as large as the crystal's primitive cell and folds its bands.", "In our tests on five chlorides and bromides, the gap in r²SCAN with a U was up to 1.5 eV too narrow. We have tested no fluoride, whose gap may be several eV too narrow.", "r²SCAN+U can choose the wrong magnetic order, or give one to a crystal that really has none."], "caution": "Some of these results are doubtful; see the notes after them.", "structure": {"cell": {"a": 3.701, "b": 6.299, "c": 7.527}, "sites": [["Mg", "2a", 0, 0, 0], ["Co", "2c", 0.5, 0.5, 0], ["F", "2d", 0.5, 0, 0.5], ["F", "4h", 0, 0.3092, 0.5], ["F", "4i", 0, 0, 0.2528]], "relaxed_in": "r²SCAN+U (U = 2.3 eV on Co)", "before_relaxation": {"source": "a calculated one from the Alexandria database", "space_group": "Immm", "cell": {"a": 3.741, "b": 6.382, "c": 7.603}, "sites": [["Mg", "2a", 0, 0, 0], ["Co", "2c", 0.5, 0.5, 0], ["F", "2d", 0.5, 0, 0.5], ["F", "4h", 0, 0.3087, 0.5], ["F", "4i", 0, 0, 0.2535]]}}, "values": {"formation_energy_eV_per_atom": -2.781, "energy_above_hull_meV_per_atom": 87, "band_gap_eV": 2.76, "gap_is_direct": true, "least_direct_gap_eV": 2.76, "density_g_per_cm3": 3.37, "volume_Å3_per_atom": 12.53, "magnetic_order": "antiferromagnetic", "kind_of_order_is_decided_in_this_method": true, "net_moment_μB_per_formula_unit": 0.0, "dimensions_of_bonding": 3, "is_polar": false, "nearest_neighbours_Å": {"Co–F": 1.85, "Mg–F": 1.9}, "neighbours": {"Mg": "6 F (2 at 1.90 and 4 at 2.21 Å, the nearest two 180° apart)", "Co": "6 F (2 at 1.85, 2 at 1.86 and 2 at 1.95 Å) [CoF₆ octahedron]", "F1": "2 Co at 1.85 Å (180° apart)", "F2": "1 Co at 1.95 Å and 2 Mg at 2.21 Å", "F3": "1 Co at 1.86 Å and 1 Mg at 1.90 Å"}, "shortest_distances_of_other_pairs_Å": {"Mg–Co": 3.65, "Mg–Mg": 3.7, "Co–Co": 3.7}, "lowest_mixture_of_other_formulas": [{"formula": "CoF3", "space_group": "C2/c", "share_of_atoms": 0.571, "formation_energy_eV_per_atom": -2.131}, {"formula": "MgF2", "space_group": "P4_2/mnm", "share_of_atoms": 0.429, "formation_energy_eV_per_atom": -3.849, "structure_is_from": "the Materials Project"}], "energy_above_that_mixture_meV_per_atom": 87}, "repeats": [{"of": "relaxation and ground state", "report": ["VASP relaxed MgCoF₅ again in r²SCAN+U, from our DFT code's structure and magnetic order, with VASP's own PAW files. Our DFT code's values are in brackets.", "It has space group Immm, with a = 3.693 Å (3.701 Å), b = 6.293 Å (6.299 Å), c = 7.511 Å (7.527 Å), and no atom shifted by more than 0.003 Å within the cell.", "Formation energy: −2.819 eV per atom (−2.781).", "Volume: 12.47 Å³ per atom (12.53).", "Gap: 2.78 eV (2.76).", "Largest site moment: 3.17 μB (3.13).", "VASP's U acts within its atomic spheres, on other orbitals than our DFT code's, so the codes differ more than they would without a U. VASP's fitted energies for Co and F were matched to our DFT code's results, so the formation energies agree partly by construction.", "The repeat ended in the magnetic order that it was started in.", "VASP can't search for the lowest filling of the d orbitals, so it was started from the one that our DFT code found, and kept that. Started from free atoms instead, it finds the same filling."], "run_times": {"this_calculation": ["The learned potential PET-OMat, finite-difference Hessian to precondition DFT's relaxation (14 atoms): 11 s on 4 vCPUs (AMD EPYC)."]}}], "notes_on_the_results": {"notes": ["Through its 6 F, Mg shares edges with 2 Mg, and corners with 6 Co. Through its 6 F, Co shares corners with 6 Mg and 2 Co (Co–F–Co 180°).", "Another structure of this formula, one built by analogy with a form of ZnCoF₅, in space group P-1, lies 52 meV per atom below the crystal. That structure has a formation energy of −2.833 eV per atom and 12.0 Å³ per atom, and is listed with 14 atoms in its primitive cell. On its own mesh of k-points, that structure's gap is 2.3 eV in r²SCAN+U (a full calculation may find another magnetic order, and a gap that differs by about 1 eV).", "Occupations of the d shells' natural orbitals, out of 1 for each spin, with U = 2.3 eV on Co: Co, majority 1.00, 0.99 × 4 and minority 1.00, 0.28, 0.20, 0.12, 0.11.", "The electrons with a U may settle in several states, and this is the lowest that a search found in this cell."]}, "run_times": {"relaxation_and_ground_state": ["The learned potential PET-OMat, first guess at the structure, which DFT may not use (7 atoms): 14 s on 4 vCPUs (AMD EPYC).", "Our DFT code, r²SCAN+U single point, 15 runs: from 5 s (7 atoms, 96 k-points, light settings) to 22 s (7 atoms, 500 k-points, spin-polarised) on 4 vCPUs (Intel Xeon), summing to 3.1 min.", "Our DFT code, r²SCAN+U single point, 3 runs (spin-polarised): from 6 s to 19 s (both of those: 28 atoms, 48 k-points, light settings) on 16 vCPUs, summing to 38 s.", "Our DFT code, r²SCAN+U search for the lowest filling of the orbitals, 2 runs (spin-polarised, light settings): 6 s (14 atoms, 18 k-points) and 32 s (7 atoms, 32 k-points) on 4 vCPUs (Intel Xeon).", "Our DFT code, r²SCAN+U relaxation, 3 runs (7 atoms): from 9 s (96 k-points, 7 steps) to 21 s (144 k-points, spin-polarised, 6 steps) on 4 vCPUs (Intel Xeon), summing to 48 s.", "Our DFT code, r²SCAN+U relaxation (14 atoms, 243 k-points, spin-polarised, 6 steps): 17 s on 16 vCPUs (Intel Xeon).", "Our DFT code, r²SCAN+U single point (7 atoms, 96 k-points, spin-polarised): 24 s on 4 vCPUs (Intel Xeon).", "Our DFT code, r²SCAN+U single point with band energies, 2 runs (14 atoms, 243 k-points, spin-polarised): 7 s (bands at 21 k-points) and 32 s (bands at 90 k-points) on 16 vCPUs.", "Together these used 46 vCPU-minutes."]}}